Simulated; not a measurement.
{"formula": "In2AlAs3", "space_group": "I-4m2", "property": "Seebeck coefficient against doping and temperature", "of": {"carriers": "electrons"}, "method": {"name": "Boltzmann equation at a constant relaxation time, on HSE06's bands with spin–orbit coupling, as our own script fitted them to its levels and r²SCAN's", "program": "The DFT code and BoltzTraP2 26.3.1", "known_error": "In our tests on 16 doped crystals with gaps under 1 eV in r²SCAN, it missed 66 measured coefficients by 20 μV/K in the median, and nine in ten by under 70. Our checks add no k-points between the lines that a note describes, so a value can occasionally be off by several times what they show, above all where many bands cross near an edge, as in a supercell."}, "notes": ["Each mass is that of one parabolic band with as many electrons and the same conductivity or Seebeck coefficient.", "The values without an axis are for grains of all orientations side by side.", "While one sign of carrier conducts, the coefficient depends on how the relaxation time changes with energy, and not on its length. The second set of values has scattering in proportion to the density of states, which in doped crystals missed measurements by more, nearly always falling short, and sometimes had the wrong sign.", "Doping only moves the Fermi level in the static crystal's bands, which is crude at 10²¹ per cm³. Phonon drag and polarons are left out, and whether the crystal can be so doped or so heated isn't calculated."], "caution": "Some of these results are doubtful; see the notes after them.", "values": {"net_doping_per_cm3": [1e+18, 1e+19, 1e+20, 1e+21], "seebeck_coefficient_microvolt_per_K": {"300 K": [-166, -50, null, null], "600 K": [-252, -98, null, null], "900 K": [-310, -141, null, null]}, "seebeck_coefficient_with_scattering_by_density_of_states_microvolt_per_K": {"300 K": [-119, -20, null, null], "600 K": [-193, -47, null, null], "900 K": [-243, -76, null, null]}, "seebeck_coefficient_by_axis_microvolt_per_K": {"a": {"300 K": [-166, -50, null, null], "600 K": [-252, -98, null, null], "900 K": [-310, -142, null, null]}, "c": {"300 K": [-166, -50, null, null], "600 K": [-251, -96, null, null], "900 K": [-308, -137, null, null]}}, "conductivity_over_relaxation_time_1e18_per_ohm_m_s": {"300 K": [0.36, 2.9, null, null], "600 K": [0.33, 2.8, null, null], "900 K": [0.3, 2.6, null, null]}, "conductivity_over_relaxation_time_by_axis_1e18_per_ohm_m_s": {"a": {"300 K": [0.39, 3.1, null, null], "600 K": [0.36, 3.0, null, null], "900 K": [0.32, 2.8, null, null]}, "c": {"300 K": [0.31, 2.4, null, null], "600 K": [0.28, 2.3, null, null], "900 K": [0.25, 2.1, null, null]}}, "undoped_seebeck_coefficient_microvolt_per_K": {"600 K": -637, "900 K": -419}, "undoped_seebeck_coefficient_with_scattering_by_density_of_states_microvolt_per_K": {"600 K": -869, "900 K": -575}, "undoped_seebeck_coefficient_by_axis_microvolt_per_K": {"a": {"600 K": -634, "900 K": -421}, "c": {"600 K": -644, "900 K": -414}}, "undoped_conductivity_over_relaxation_time_1e18_per_ohm_m_s": {"600 K": 0.00011, "900 K": 0.0064}, "undoped_conductivity_over_relaxation_time_by_axis_1e18_per_ohm_m_s": {"a": {"600 K": 0.00012, "900 K": 0.0069}, "c": {"600 K": 9.5e-05, "900 K": 0.0054}}, "undoped_carriers_of_each_sign_per_cm3": {"600 K": 290000000000000.0, "900 K": 1.8e+16}, "fermi_level_above_the_conduction_band_bottom_eV": {"300 K": [0.04, 0.21, null, null], "600 K": [-0.01, 0.19, null, null], "900 K": [-0.08, 0.16, null, null]}, "conductivity_mass_in_electron_masses": {"300 K": [0.077, 0.097, null, null], "600 K": [0.086, 0.1, null, null], "900 K": [0.095, 0.11, null, null]}, "seebeck_mass_in_electron_masses": {"300 K": [0.071, 0.078, null, null], "600 K": [0.074, 0.081, null, null], "900 K": [0.079, 0.086, null, null]}, "highest_power_factor_over_relaxation_time_1e10_W_per_m_K2_s": {"300 K": 1.0, "600 K": 2.8, "900 K": 6.7}, "doping_at_that_power_factor_per_cm3": {"300 K": 2e+18, "600 K": 5e+18, "900 K": 7e+19}, "seebeck_coefficient_at_that_power_factor_microvolt_per_K": {"300 K": -135, "600 K": -138, "900 K": -78}, "with_a_coefficient_of_at_least_100_microvolt_per_K": {"highest_power_factor_over_relaxation_time_1e10_W_per_m_K2_s": {"900 K": 5.1}, "doping_at_that_power_factor_per_cm3": {"900 K": 1e+19}, "seebeck_coefficient_at_that_power_factor_microvolt_per_K": {"900 K": -126}}, "gap_of_these_bands_eV": 1.03}, "structure": {"cell": {"a": 4.196, "c": 17.837}, "sites": [["In", "4e", 0, 0, 0.3374], ["Al", "2a", 0, 0, 0], ["As", "2c", 0, 0.5, 0.25], ["As", "4f", 0, 0.5, 0.5742]], "relaxed_in": "r²SCAN+rVV10", "starting_structure": "a calculated one, made by putting other elements into a structure from the Materials Project or the Crystallography Open Database and relaxing it with the learned potential PET-OMat"}, "ground_state": {"method": "r²SCAN+rVV10", "program": "dft", "energy_above_hull_meV_per_atom": 13, "magnetic_order": "none"}, "notes_on_the_results": {"notes": ["The bands are r²SCAN's, corrected by a fit to HSE06's own levels at 54 k-points. Near the edges the fit misses a point that is left out of it by about 1 meV, on average.", "The bands have a gap of 1.03 eV, against a gap of 0.75 eV in r²SCAN with spin–orbit coupling.", "Within 0.3 eV of their bottom, the conduction bands have minima at Γ (one valley).", "The sums count the calculated bands' states within 1.2 eV of the band edges, with BoltzTraP2's limit on the Fermi function's argument (fd._FD_XMAX) set to 60. For the second set, our script finds the mean squared velocity at each energy in bins of 0.005 meV, on up to eight randomly shifted k-meshes.", "BoltzTraP2 interpolated the bands from 401 k-points that symmetry leaves distinct, and misses further points near the edges by about 1 meV. The crystal's lattice planes lie up to 8.9 Å apart, so each k-point near a band edge was put on a line of 12 across the zone, at right angles to those planes. As a check, the sums were repeated with lines of half as many, and with a Fourier series that is smoother from one line to the next, each time with other random shifts. That changes the given tables of Seebeck coefficients and conductivities by 1% or less, with a coefficient's size taken as at least 86 μV/K and at most 500.", "The undoped values hang on the gap, and the coefficient above all on the assumption that electrons and holes have the same relaxation time. At 600 and 900 K they hold only for a perfect crystal, since a real one's defects can outnumber so few carriers. At 300 K so few carriers cross the gap that they aren't given.", "A null Seebeck coefficient at one doping is where the Fermi level would lie over 0.5 eV beyond the gap, which wasn't calculated.", "The highest power factor is sought among the dopings of 10¹⁷ to 10²¹ per cm³ that give the coefficient the carriers' own sign, and leave the Fermi level within 0.5 eV of the gap. At 900 K it is still rising at one of those limits. At 900 K its coefficient is under 100 μV/K in size, so the carriers' own conduction of heat would leave a poor thermoelectric.", "The remaining notes are on the crystal's structure and ground state.", "At its size, the gap in r²SCAN+rVV10 is typically 20 to 40% too narrow, by our tests, and can be under half the real one."]}, "run_times": {"this_property": ["r²SCAN single point, 2 runs (6 atoms): 9 s (243 k-points) and 10 s (64 k-points) on 4 vCPUs (AMD EPYC).", "r²SCAN single point with band energies, 2 runs (6 atoms, 144 k-points): 7 s (bands at 3 k-points) and 16 s (bands at 87 k-points) on 4 vCPUs (AMD EPYC).", "r²SCAN+SOC single point with band energies, 5 runs (6 atoms, 147 k-points): from 14 s (bands at 30 k-points) to 85 s (bands at 124 k-points) on 16 vCPUs, summing to 3.5 min.", "r²SCAN+SOC single point with band energies, 3 runs (6 atoms, 147 k-points): from 18 s (bands at 4 k-points) to 24 s (bands at 15 k-points) on 4 vCPUs (AMD EPYC), summing to 65 s.", "Gaussian-process model of a hybrid's correction to the bands, 3 runs: 1 to 2 s each on 4 vCPUs (Intel Xeon), summing to 4 s.", "HSE06+SOC single point with band energies, 2 runs (6 atoms, 25 k-points, light settings): 99 s (bands at 20 k-points) and 2.1 min (bands at 28 k-points) on 16 vCPUs (AMD EPYC).", "BoltzTraP2, band interpolation and Boltzmann transport, 3 runs (6 atoms, 12 bands): from 14 s to 23 s (both of those: 401 irreducible k-points) on 4 vCPUs (AMD EPYC), summing to 57 s.", "BoltzTraP2, band interpolation and search for valleys (6 atoms, 12 bands, 160 irreducible k-points): 9 s on 4 vCPUs (AMD EPYC).", "Together these used 2.1 vCPU-hours."]}}